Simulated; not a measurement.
{"formula": "ZrSnTe4", "space_group": "Cmc2_1", "property": "Seebeck coefficient against doping and temperature", "of": {"carriers": "electrons"}, "method": {"name": "Boltzmann equation at a constant relaxation time, on r²SCAN's bands with spin–orbit coupling and without rVV10", "program": "The DFT code and BoltzTraP2 26.3.1", "known_error": "In our tests on 18 doped crystals with gaps under 1 eV in r²SCAN, it missed 76 measured coefficients by 24 μV/K in the median, and nine in ten by under 100. Our checks add no k-points between the lines that a note describes, so a value can occasionally be off by several times what they show, above all where many bands cross near an edge, as in a supercell."}, "notes": ["The undoped values hang on the gap, and the coefficient above all on the assumption that electrons and holes have the same relaxation time. At 300 K they hold only for a perfect crystal, since a real one's defects can outnumber so few carriers.", "Each mass is that of one parabolic band with as many electrons and the same conductivity or Seebeck coefficient. Those are of the electrons alone, and count the undoped crystal's own among them.", "The values without an axis are for grains of all orientations side by side.", "While one sign of carrier conducts, the coefficient depends on how the relaxation time changes with energy, and not on its length. The second set of values has scattering in proportion to the density of states, which in doped crystals missed measurements by more, nearly always falling short, and sometimes had the wrong sign.", "The highest power factor is sought among the dopings of 10¹⁷ to 10²¹ per cm³ that give the coefficient the carriers' own sign, and leave the Fermi level within 0.5 eV of the gap.", "Doping only moves the Fermi level in the static crystal's bands, which is crude at 10²¹ per cm³. Phonon drag and polarons are left out, and whether the crystal can be so doped or so heated isn't calculated."], "caution": "Some of these results are doubtful; see the notes after them.", "values": {"net_doping_per_cm3": [1e+18, 1e+19, 1e+20, 1e+21], "seebeck_coefficient_microvolt_per_K": {"300 K": [-471, -284, -127, -31], "600 K": [-46, -304, -204, -66], "900 K": [14, -62, -232, -97]}, "seebeck_coefficient_with_scattering_by_density_of_states_microvolt_per_K": {"300 K": [-388, -212, -58, 17], "600 K": [158, -116, -126, 4], "900 K": [135, 107, -108, -20]}, "seebeck_coefficient_by_axis_microvolt_per_K": {"a": {"300 K": [-478, -289, -134, -35], "600 K": [-191, -350, -214, -70], "900 K": [-87, -162, -251, -100]}, "b": {"300 K": [-463, -274, -112, -19], "600 K": [-78, -299, -183, -43], "900 K": [15, -59, -210, -70]}, "c": {"300 K": [-464, -284, -125, -27], "600 K": [117, -223, -199, -69], "900 K": [116, 56, -208, -110]}}, "conductivity_over_relaxation_time_1e18_per_ohm_m_s": {"300 K": [0.056, 0.55, 4.8, 26], "600 K": [0.29, 0.5, 3.9, 23], "900 K": [1.2, 1.2, 3.1, 19]}, "conductivity_over_relaxation_time_by_axis_1e18_per_ohm_m_s": {"a": {"300 K": [0.084, 0.82, 7.5, 48], "600 K": [0.35, 0.77, 6.4, 42], "900 K": [1.5, 1.6, 5.2, 34]}, "b": {"300 K": [0.042, 0.41, 3.3, 13], "600 K": [0.17, 0.33, 2.5, 11], "900 K": [0.69, 0.69, 1.8, 9.1]}, "c": {"300 K": [0.043, 0.42, 3.7, 18], "600 K": [0.35, 0.42, 2.9, 16], "900 K": [1.5, 1.3, 2.4, 14]}}, "undoped_seebeck_coefficient_microvolt_per_K": {"300 K": 36, "600 K": 15, "900 K": 23}, "undoped_seebeck_coefficient_with_scattering_by_density_of_states_microvolt_per_K": {"300 K": 311, "600 K": 185, "900 K": 138}, "undoped_seebeck_coefficient_by_axis_microvolt_per_K": {"a": {"300 K": -159, "600 K": -133, "900 K": -77}, "b": {"300 K": -107, "600 K": -18, "900 K": 23}, "c": {"300 K": 274, "600 K": 163, "900 K": 121}}, "undoped_conductivity_over_relaxation_time_1e18_per_ohm_m_s": {"300 K": 0.0077, "600 K": 0.29, "900 K": 1.2}, "undoped_conductivity_over_relaxation_time_by_axis_1e18_per_ohm_m_s": {"a": {"300 K": 0.0087, "600 K": 0.34, "900 K": 1.5}, "b": {"300 K": 0.0045, "600 K": 0.17, "900 K": 0.69}, "c": {"300 K": 0.0098, "600 K": 0.37, "900 K": 1.5}}, "undoped_carriers_of_each_sign_per_cm3": {"300 K": 6e+16, "600 K": 2.9e+18, "900 K": 1.6e+19}, "fermi_level_above_the_conduction_band_bottom_eV": {"300 K": [-0.08, -0.01, 0.07, 0.26], "600 K": [-0.16, -0.1, 0.03, 0.24], "900 K": [-0.19, -0.16, -0.04, 0.2]}, "conductivity_mass_in_electron_masses": {"300 K": [0.51, 0.51, 0.58, 1.1], "600 K": [0.66, 0.66, 0.72, 1.2], "900 K": [0.9, 0.91, 0.96, 1.5]}, "seebeck_mass_in_electron_masses": {"300 K": [0.88, 0.9, 1.0, 1.0], "600 K": [1.0, 1.0, 1.1, 1.1], "900 K": [1.1, 1.1, 1.1, 1.2]}, "highest_power_factor_over_relaxation_time_1e10_W_per_m_K2_s": {"300 K": 7.8, "600 K": 18, "900 K": 24}, "doping_at_that_power_factor_per_cm3": {"300 K": 1e+20, "600 K": 2e+20, "900 K": 3e+20}, "seebeck_coefficient_at_that_power_factor_microvolt_per_K": {"300 K": -121, "600 K": -158, "900 K": -164}, "gap_of_these_bands_eV": 0.27}, "structure": {"cell": {"a": 4.075, "b": 16.439, "c": 11.46}, "sites": [["Zr", "4a", 0, 0.1497, 0], ["Sn", "4a", 0, 0.2754, 0.1899], ["Te", "4a", 0, 0.1099, 0.7364], ["Te", "4a", 0, 0.2256, 0.4306], ["Te", "4a", 0, 0.4, 0.6811], ["Te", "4a", 0, 0.4821, 0.4737]], "relaxed_in": "r²SCAN+rVV10", "starting_structure": "a calculated one, made by putting other elements into a structure from the Materials Project or the Crystallography Open Database and relaxing it with the learned potential PET-OMat"}, "ground_state": {"method": "r²SCAN+rVV10", "program": "dft", "energy_above_hull_meV_per_atom": 5, "magnetic_order": "none"}, "notes_on_the_results": {"notes": ["The undoped crystal's own electrons and holes change the coefficient by 10 μV/K or more up to 10¹⁹ per cm³ at 600 K and up to 10²⁰ at 900 K, and the second set's often at heavier doping and lower temperature too. Those values, of which some even have their sign reversed, hang on the gap, and on giving electrons and holes the same relaxation time. r²SCAN usually makes a gap too narrow. HSE06 gives these bands a gap of 0.50 eV.", "The bands have a gap of 0.27 eV, against a gap of 0.36 eV without spin–orbit coupling.", "Within 0.3 eV of their bottom, the conduction bands have minima at the zone-boundary point k = (0, 0, 0.5) (one valley, shared by 2 bands), at the zone-boundary point k = (0, 1, 0) (one valley, 0.07 eV higher) and at a point near k = (0.36, 0.01, 0) (2 valleys, in one spin–orbit branch, 0.26 eV higher). Here k is in the reciprocal axes of the conventional cell. Valleys with a barrier of under 15 meV between them count as one. Where the coupling parts the spins, a valley that is named for a point may lie beside it. Where two bands cross, the interpolation can make the crossing look like a valley.", "The sums count the calculated bands' states within 1.2 eV of the band edges, with BoltzTraP2's limit on the Fermi function's argument (fd._FD_XMAX) set to 60. For the second set, our script finds the mean squared velocity at each energy in bins of 0.005 meV, on up to eight randomly shifted k-meshes.", "BoltzTraP2 interpolated the bands from 323 k-points that symmetry leaves distinct, and misses further points near the edges by about 3 meV. The crystal's lattice planes lie up to 11.5 Å apart, so each k-point near a band edge was put on a line of 12 across the zone, at right angles to those planes. As a check, the sums were repeated with lines of half as many, and with a Fourier series that is smoother from one line to the next, and on a coarser mesh of the interpolated bands, each time with other random shifts. That changes the given tables of Seebeck coefficients and conductivities by 3% or less, with a coefficient's size taken as at least 86 μV/K and at most 500.", "The remaining notes are on the crystal's structure and ground state.", "In r²SCAN+rVV10, a gap as narrow as this crystal's is often half the real one, or less."]}, "run_times": {"this_property": ["r²SCAN single point, 2 runs (12 atoms): 15 s (24 k-points) and 17 s (120 k-points) on 4 vCPUs.", "r²SCAN single point with band energies, 2 runs (12 atoms, 81 k-points): 40 s (bands at 8 k-points) and 41 s (bands at 72 k-points) on 4 vCPUs (Intel Xeon).", "r²SCAN+SOC single point with band energies, 3 runs (12 atoms, 81 k-points): from 94 s (bands at 28 k-points) to 3.2 min (bands at 75 k-points) on 16 vCPUs (Intel Xeon), summing to 7.2 min.", "r²SCAN+SOC single point with band energies (12 atoms, 81 k-points, bands at 190 k-points): 3.8 min on 16 vCPUs (Intel Xeon).", "BoltzTraP2, band interpolation and Boltzmann transport, 4 runs (12 atoms, 20 bands): from 17 s (260 irreducible k-points) to 53 s (323 irreducible k-points) on 4 vCPUs (Intel Xeon), summing to 1.9 min.", "BoltzTraP2, band interpolation and search for valleys (12 atoms, 20 bands, 139 irreducible k-points): 2 s on 4 vCPUs (AMD EPYC).", "Together these used 3.2 vCPU-hours."]}}